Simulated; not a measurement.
{"formula": "Ta14WRu", "space_group": "Cmmm", "property": "plasma frequency and Fermi velocity", "method": {"name": "r²SCAN", "program": "The DFT code and BoltzTraP2 26.3.1", "known_error": "In our tests on 28 metals, its plasma frequencies missed the measured ones by 13% in the median and were mostly too high, most of all in the magnets Fe and FeSn, at 1.7 and 2.6 times the measured."}, "notes": ["BoltzTraP2 interpolated the bands from 6203 irreducible k-points. The sums over the Fermi surface are at 300 K, without spin–orbit coupling. The plasma frequency is Drude's, unscreened. All electrons are taken to have one mean free path λ, which isn't calculated. Correlations that make electrons heavier are left out."], "structure": {"cell": {"a": 6.528, "b": 9.284, "c": 9.263}, "sites": [["Ta", "2a", 0, 0, 0], ["Ta", "2b", 0.5, 0, 0], ["Ta", "4e", 0.25, 0.25, 0], ["Ta", "4f", 0.25, 0.25, 0.5], ["Ta", "8n", 0, 0.2511, 0.248], ["Ta", "8o", 0.2497, 0, 0.2602], ["W", "2c", 0.5, 0, 0.5], ["Ru", "2d", 0, 0, 0.5]], "relaxed_in": "r²SCAN", "starting_structure": "a calculated one from the Alexandria database"}, "values": {"plasma_frequency_eV": 5.58, "rms_fermi_velocity_1e5_m_per_s": 4.78, "resistivity_times_mean_free_path_1e-16_ohm_m2": 8.1, "lowest_plasma_frequency_eV": 4.16, "highest_plasma_frequency_eV": 6.97, "resistivity_times_mean_free_path_along_best_axis_1e-16_ohm_m2": 5.28, "resistivity_times_mean_free_path_along_worst_axis_1e-16_ohm_m2": 13.8}, "ground_state": {"method": "r²SCAN", "program": "dft", "energy_above_hull_meV_per_atom": 16, "magnetic_order": "none"}, "notes_on_the_results": {"notes": ["The plasma frequency is 6.97 eV along a, 5.25 along b and 4.16 along c, with a root mean square of 5.58. On their own k-mesh, these sums have 0.92 states per eV and atom at the Fermi level.", "The resistivity times λ is 5.28 × 10⁻¹⁶ Ω m² along a, 9.23 along b and 13.8 along c, with a harmonic mean of 8.10."]}, "run_times": {"this_property": ["r²SCAN single point with band energies, 19 runs (16 atoms, 144 k-points): from 17 s (bands at 55 k-points) to 1.9 min (bands at 772 k-points) on 16 vCPUs (Intel Xeon), summing to 20 min.", "BoltzTraP2, band interpolation and Boltzmann transport, 5 runs (16 atoms, 18 bands): from 5 s (55 irreducible k-points) to 32 s (2,316 irreducible k-points) on 4 vCPUs (AMD EPYC), summing to 58 s.", "BoltzTraP2, band interpolation and Boltzmann transport (16 atoms, 18 bands, 6,203 irreducible k-points): 2.0 min on 32 vCPUs (AMD EPYC).", "Together these used 6.5 vCPU-hours."]}}